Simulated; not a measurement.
{"subject": "Diffusion of one Hf adatom on Ru(0001), with a full layer of H in fcc hollows", "series": ["Adatoms on Ru(0001), with a full layer of H in fcc hollows, in which the adatom changes"], "substrate": "The cell has Ru₆₄H₁₆ and one adatom, in 10.79 × 10.79 Å at 120°, and is 22.9 Å high. The slab was cut from the bulk crystal, with 4 atomic layers. The lowest 2 are held at the bulk's places. Its lattice constants are r²SCAN+rVV10's. The clean slab was relaxed in each semilocal method, also from one random shake, which found nothing lower by over 0.02 eV.", "method": {"r²SCAN+rVV10": "Plane-wave PAW in the DFT code, with a cutoff of 510 eV (the middle of a smooth one), 3 × 3 k-points centred on Γ, Gaussian smearing of 0.15 eV extrapolated to zero, and a dipole correction. Sites and saddles were run without spin, unless a test of each found a lower magnetic state. Each site and saddle is converged to 0.03 eV/Å on DFT's own forces, and each saddle's DFT curvature along its path is negative or nearly zero, unless a doubt says otherwise. Forces had an SCF tolerance of 1e-6 eV an atom, which is looser than the default. Each energy had the default, and the program's search for lower electronic states.", "rev-vdW-DF2": "Converged in the same way in the same cell, with a cutoff of 510 eV. Its points began at r²SCAN+rVV10's, and it had no search of its own for other sites or paths.", "RPBE": "Converged in the same way in the same cell, with a cutoff of 510 eV. r²SCAN+rVV10's points didn't give its barriers, so it had a search of its own, from those paths.", "search": "The learned potential PET-MAD-S v1.6.0, corrected to this case's 46 r²SCAN+rVV10 points, proposed the structures. From 6 unlike places it found 2 sites and traced 5 paths between sites. Exchange with the surface's atoms isn't covered. Every energy here is DFT's, but which sites a saddle joins, and the stability of each point in other directions, rest on that corrected potential. Two uncorrected potentials also relaxed starts on and between the surface's caps. DFT tried 2 proposals of theirs, which gave no site under the lowest until then.", "left_out": "The energies have no zero-point or thermal part, and no spin–orbit coupling. The cell is neutral, and the surface has no defects but those named."}, "known_errors": ["Against 87 measured barriers on flat faces, mostly of metals, r²SCAN+rVV10's median error is 26% (0.08 eV), more often too high than too low, which misses our mark of 20%. Between cases that share an adatom or a substrate and differ by over 0.1 eV, it has the right order in 169 of 186 pairs, with a mean error of 47% of the mean difference. The measurements have errors too, and those of different laboratories sometimes differ severalfold. Only 9 of them aren't on metals (Ge(001), Si(001), TiO2(110), graphene), and there the median error is 31% (0.09 eV), or 26% in PBEsol.", "Against 26 measured adsorption energies of metal atoms, nearly all on metals, r²SCAN+rVV10's median error is 26% (0.53 eV; always guessing the measured median gives 15%), and it binds too strongly in 21. That misses our mark of 10%.", "A harder search from other starts, begun on another potential, was made for 19 random cases of this sort (4 slower ones, on the less symmetric faces above all, had not ended, and may do worse). It changed 1 of 18 barriers by over 0.03 eV (+0.12 eV), and 3 more had a value in only one of the searches. Rearranged structures are only met by chance, and it met one over 0.1 eV below the usual search's lowest in 4 of those cases. In one its lowest site was 0.1 eV (3%) lower.", "Thicker or wider slabs of this sort weren't tried with an adatom."], "meanings": "An adsorption energy is from the clean slab and the free atom, and is negative where the atom binds. A barrier for hopping is the highest saddle on the lowest route that was found from the adatom's lowest site to a copy of it, less that site's energy. A structure counts as rearranged, and not as a site, if an atom of the slab has left its place, or if the adatom lies over 2 Å below where it would touch the slab from above (by covalent radii). Hydrogen isn't counted in that height, and at a site the hydrogens may have turned, and one may have left its atom, by up to 4.2 Å.", "doubts": ["Some of these results are doubtful; see the notes after them."], "energies_eV": {"barrier for hopping, in the easiest direction": {"r²SCAN+rVV10": 0.529, "rev-vdW-DF2": 0.54}, "adsorption energy": {"r²SCAN+rVV10": -5.794, "rev-vdW-DF2": -5.676, "RPBE": -4.886}, "adsorption energy in the rearranged structure": {"r²SCAN+rVV10": -6.414}}, "not_found": ["RPBE has no barrier for hopping in the easiest direction, as it didn't converge on a saddle at the top of the path."], "agreement_between_methods": ["The barrier for hopping spans 0.011 eV among these 2 methods, or 2% of their mean size.", "The adsorption energy spans 0.908 eV among these 3 methods, or 17% of their mean size.", "They agree on the sign of each energy that more than one of them gives."], "routes_in_r²SCAN+rVV10": {"barrier for hopping, in the easiest direction": "Routes of this height span the whole plane. On the corrected potential one of them has 3 moves, of 1.1, 1.0 and 1.1 Å, and advances by (-2.7, 0.0) Å. At its highest saddle it is mostly the surface's atoms that move."}, "sites_and_saddles_in_r²SCAN+rVV10": {"lowest site": {"nearest_neighbours_A": "2 Ru at 2.47, 1 Ru at 2.48", "height_over_the_clean_slab's_outermost_atom_A": 0.96, "most_displaced_atom_of_the_slab": "H, by 1.99 Å, with its neighbours 3 Ru at 1.93, 3 Ru at 1.97 Å", "adatom's_Bader_charge_e": 1.33, "adatom's_Hirshfeld_moment_muB": 0.0, "change_in_the_work_function_eV": -1.27, "atoms_around_the_adatom_A": "Hf 0.00 0.00 0.00; Ru 1.37 0.81 -1.89; Ru -0.02 -1.61 -1.88; Ru -1.41 0.80 -1.87; H 2.65 0.03 -0.88; H 1.29 -2.32 -0.88; H 1.34 2.30 -0.88; H -1.38 2.29 -0.87; H -1.33 -2.32 -0.88; H -2.69 0.03 -0.87; H -0.02 0.00 -2.95; Ru 2.71 -1.57 -1.96; Ru -0.02 3.15 -1.96; Ru -2.75 -1.57 -1.96"}, "saddle of the hop": {"energy_over_the_lowest_site_eV": 0.529, "nearest_neighbours_A": "1 H at 2.13, 1 H at 2.14, 1 H at 2.36, 1 Ru at 2.42, 1 Ru at 2.51, 1 Ru at 2.55", "height_over_the_clean_slab's_outermost_atom_A": 0.91, "most_displaced_atom_of_the_slab": "H, by 1.05 Å, with its neighbours 1 Ru at 1.68, 1 Ru at 1.69, 1 Ru at 1.70 Å", "adatom's_Bader_charge_e": 1.38, "adatom's_Hirshfeld_moment_muB": 0.0, "change_in_the_work_function_eV": -1.3, "adatom's_rough_share_of_the_motion_along_the_path": 0.01, "atoms_around_the_adatom_A": "Hf 0.00 0.00 0.00; H 1.81 0.79 -0.80; H 0.93 -1.84 -0.57; H -1.06 0.80 -1.96; Ru -1.15 -0.91 -1.93; Ru 0.38 1.67 -1.83; Ru 1.66 -0.81 -1.76; H -2.38 -1.54 -0.81; H 0.28 3.13 -0.80; H 3.07 -1.54 -0.87; Ru -2.52 1.62 -1.91; Ru 0.28 -3.11 -1.92; Ru 3.01 1.59 -1.95; H -3.77 0.79 -0.86; H -2.41 3.12 -0.86; Ru 0.31 0.00 -4.06; H -1.04 -3.90 -0.88"}, "other site 1": {"energy_over_the_lowest_site_eV": 0.064, "nearest_neighbours_A": "1 H at 2.06, 1 H at 2.21, 1 Ru at 2.38, 1 Ru at 2.45, 1 Ru at 2.68", "height_over_the_clean_slab's_outermost_atom_A": 0.94, "most_displaced_atom_of_the_slab": "H, by 1.96 Å, with its neighbours 1 Ru at 1.88, 2 Ru at 1.89, 1 Ru at 1.97, 1 Ru at 1.98, 1 Ru at 2.02 Å", "adatom's_Bader_charge_e": 1.39, "adatom's_Hirshfeld_moment_muB": 0.0, "change_in_the_work_function_eV": -1.26, "atoms_around_the_adatom_A": "Hf 0.00 0.00 0.00; H 1.52 -1.38 -0.13; H 1.90 0.73 -0.87; Ru -0.94 -0.97 -1.96; Ru 0.50 1.50 -1.88; Ru 1.82 -0.95 -1.72; H -2.17 -1.68 -0.86; H -0.85 0.67 -2.90; H 0.47 2.99 -0.87; Ru -2.26 1.45 -1.91; H -3.54 0.68 -0.89; H 3.25 -1.68 -0.92; H -2.22 2.95 -0.89; Ru 0.47 -3.24 -1.99; Ru 3.20 1.45 -1.98; Ru 0.51 -0.14 -4.10; Ru -3.60 -0.90 -1.96"}, "rearranged structure": {"energy_over_the_lowest_site_eV": -0.62, "nearest_neighbours_A": "1 H at 2.10, 1 H at 2.12, 1 H at 2.24, 1 Ru at 2.40, 1 Ru at 2.45, 1 Ru at 2.75", "height_over_the_clean_slab's_outermost_atom_A": 0.89, "most_displaced_atom_of_the_slab": "H, by 1.43 Å, with its neighbours 1 Ru at 1.69, 1 H at 1.98, 1 H at 1.99, 1 Hf at 2.10 Å", "adatom's_Bader_charge_e": 1.51, "adatom's_Hirshfeld_moment_muB": 0.0, "change_in_the_work_function_eV": -1.18, "atoms_around_the_adatom_A": "Hf 0.00 0.00 0.00; H 1.78 1.12 -0.06; H -1.52 -1.46 -0.12; H -1.99 0.60 -0.84; Ru 0.83 -1.06 -1.98; Ru -0.60 1.40 -1.92; Ru -1.90 -1.04 -1.70; H 2.04 -1.76 -0.85; Ru 2.08 1.31 -1.72; H -0.57 2.87 -0.85; H 3.50 0.58 -0.88; H 2.14 2.90 -0.88; H -3.33 -1.77 -0.87; Ru -0.59 -3.36 -1.95; Ru -3.32 1.35 -1.93; Ru -0.60 -0.23 -4.04; Ru 3.49 -1.01 -1.92"}}, "in_the_other_searches": {"RPBE": {"lowest site": {"nearest_neighbours_A": "1 Ru at 2.50, 2 Ru at 2.51", "size_of_the_adatom's_moment_muB": 0.0}}}, "clean_surface": {"work_function_eV": {"r²SCAN+rVV10": 5.06, "rev-vdW-DF2": 5.17, "RPBE": 4.83}, "top_layer's_d_band_centre_from_the_Fermi_level_eV": {"r²SCAN+rVV10": {"Ru": -1.83}}}, "free_atom": {"moment_muB": {"r²SCAN+rVV10": 2.0, "rev-vdW-DF2": 2.0, "RPBE": 2.0}}, "notes_on_the_results": {"doubts": ["The search met a structure in which the atom has gone beneath the surface, or displaced or reacted with its atoms, and which is 0.62 eV lower in r²SCAN+rVV10 and 0.59 eV lower in RPBE. So any barriers are those of a metastable adatom, and the barrier to that structure, which wasn't calculated, may be lower.", "In r²SCAN+rVV10 and RPBE a path between sites that is lower than the hop leads down into a rearranged structure, on the corrected potential. It wasn't counted as a hop, so the atom may well sink or react before it hops, and no rates are given."]}, "run_times": ["r²SCAN+rVV10 relaxation of a clean slab (80 atoms): 441 s on 16 vCPUs (AMD EPYC).", "search for sites and paths on the learned potential PET-MAD-S v1.6.0 (81 atoms): 175 s on 8 vCPUs (AMD EPYC).", "r²SCAN+rVV10 single points that steer the search in the DFT code, 7 runs (81 atoms): 48 to 496 s each on 16 vCPUs (AMD EPYC, AMD EPYC 9755, Intel Xeon, Intel Xeon 6975P-C, Intel Xeon Platinum 8488C).", "search for sites and paths on the learned potential PET-MAD-S v1.6.0, corrected to the DFT points so far, 8 runs (81 atoms): 415 to 1,286 s each on 8 vCPUs (AMD EPYC).", "r²SCAN+rVV10 points that settle a minimum, and its search for lower states, in the DFT code, 6 runs (81 atoms): 808 to 1,592 s each on 16 vCPUs (AMD EPYC, Intel Xeon).", "r²SCAN+rVV10 points that settle a saddle, and its search for lower states, in the DFT code, 3 runs (81 atoms): 272 to 809 s each on 16 vCPUs (AMD EPYC).", "search for sites between the caps, on the learned potential PET-MAD-S v1.6.0 (81 atoms): 88 s on 16 vCPUs (Intel Xeon).", "search for sites between the caps, on the learned potential PET-OMat-S v1.0.0 (81 atoms): 31 s on 16 vCPUs (Intel Xeon).", "r²SCAN+rVV10 single point of a clean slab, with the search for lower states, in the DFT code (80 atoms): 426 s on 16 vCPUs (AMD EPYC).", "r²SCAN+rVV10 states of a free atom in the DFT code (1 atoms): 101 s on 8 vCPUs (AMD EPYC).", "rev-vdW-DF2 relaxation of a clean slab, 2 runs (80 atoms): 35 to 281 s each on 16 vCPUs (AMD EPYC).", "rev-vdW-DF2 single point of a clean slab, with the search for lower states, in the DFT code (80 atoms): 289 s on 16 vCPUs (AMD EPYC).", "rev-vdW-DF2 states of a free atom in the DFT code (1 atoms): 42 s on 8 vCPUs (AMD EPYC).", "rev-vdW-DF2 points that settle a minimum, and its search for lower states, in the DFT code, 2 runs (81 atoms): 392 to 491 s each on 16 vCPUs (Intel Xeon).", "rev-vdW-DF2 points that settle a saddle, and its search for lower states, in the DFT code (81 atoms): 544 s on 16 vCPUs (Intel Xeon).", "RPBE relaxation of a clean slab, 2 runs (80 atoms): 30 to 266 s each on 16 vCPUs (AMD EPYC).", "RPBE single point of a clean slab, with the search for lower states, in the DFT code (80 atoms): 233 s on 16 vCPUs (AMD EPYC).", "RPBE states of a free atom in the DFT code (1 atoms): 24 s on 8 vCPUs (AMD EPYC).", "RPBE points that settle a minimum, and its search for lower states, in the DFT code, 3 runs (81 atoms): 328 to 880 s each on 16 vCPUs (AMD EPYC, Intel Xeon).", "RPBE points that settle a saddle, and its search for lower states, in the DFT code, 4 runs (81 atoms): 187 to 788 s each on 16 vCPUs (AMD EPYC, Intel Xeon).", "RPBE single points that steer the search in the DFT code, 4 runs (81 atoms): 101 to 229 s each on 16 vCPUs (AMD EPYC, Intel Xeon).", "search for sites and paths on the learned potential PET-MAD-S v1.6.0, corrected to the DFT points so far (81 atoms): 674 s on 16 vCPUs (AMD EPYC)."]}